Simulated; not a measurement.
{"formula": "Cs2Bi2PaTe6", "space_group": "C2/m", "property": "magnetic ground state among collinear orders", "method": {"name": "r²SCAN+rVV10", "program": "dft", "known_error": "On compounds of Ce, Yb and the actinides in our tests, it told rightly whether a magnet has a net moment or is an antiferromagnet in 29 of 41, and gave moments to 30 of 43 that have no magnetic order. Its competing phases and elements may have used any of our builds. Put on one zero, their energies agreed within 0.13 meV per atom in nine of ten, but about one magnetic run in fifty ended in another state."}, "notes": ["The moments are spins alone, and a site's is that within a sphere whose radius is about 0.4 of its atom's shortest bond.", "The values with spin–orbit coupling rest on a further run, with no atom moved and the spins started along c. All the others leave it out.", "Few compounds of Pa have been made, so a missing competing phase is likelier than usual.", "A partly filled 5f shell has several states in r²SCAN, and a calculation can end in one that is up to 0.1 eV per atom above the lowest, with another gap and another ranking of the magnetic orders.", "The moments on protactinium are the spins alone, without the orbital moment, which opposes the spin and is usually as large or larger. The real moments on protactinium, and their order, may be quite different, or they may vanish.", "The fillings of the 5f orbitals in these states weren't compared, so some of the difference between them may not be a coupling of the spins.", "The ground state's band edges weren't searched for again with spin–orbit coupling, so its gap with that may be too wide. The ground state's two gaps alone don't show whether spin–orbit coupling has inverted the bands.", "With moments on an open 5f shell, the gap in r²SCAN+rVV10 was typically one to two thirds of HSE06's in our tests, both without spin–orbit coupling, which may narrow them.", "With spin–orbit coupling a gap in r²SCAN+rVV10 is usually too narrow, unless the bands are inverted, so it needn't be nearer the real one than the gap without."], "caution": "Some of these results are doubtful; see the notes after them.", "values": {"magnetic_order": "antiferromagnetic", "kind_of_order_is_decided_in_this_method": true, "net_moment_μB_per_formula_unit": 0.0, "site_moments_μB": {"Pa": [1.07, -1.07]}, "with_spin_orbit": {"sizes_of_spin_moments_μB": {"Pa": 0.98}}, "without_it_on_the_same_k_points": {"sizes_of_spin_moments_μB": {"Pa": 1.07}}, "list_of_orders": [{"order": "the ground state's order (spins opposed in 2/3 of the Pa–Pa pairs at 7.79 Å and none at 9.45 Å)", "energy_meV_per_magnetic_atom": -95}, {"order": "spins opposed in 2/3 of the Pa–Pa pairs at 7.79 Å and all at 9.45 Å", "energy_meV_per_magnetic_atom": -95}, {"order": "spins opposed in none of the Pa–Pa pairs at 7.79 Å and all at 9.45 Å", "energy_meV_per_magnetic_atom": 0.0}, {"order": "parallel spins", "energy_meV_per_magnetic_atom": 0}]}, "structure": {"cell": {"a": 7.777, "b": 13.489, "c": 9.458, "beta": 106.33}, "sites": [["Cs", "4g", 0, 0.1671, 0], ["Bi", "4h", 0, 0.331, 0.5], ["Pa", "2c", 0, 0, 0.5], ["Te", "4i", 0.2659, 0, 0.3081], ["Te", "8j", 0.2326, 0.1636, 0.6941]], "relaxed_in": "r²SCAN+rVV10", "starting_structure": "a calculated one from the Alexandria database"}, "ground_state": {"method": "r²SCAN+rVV10", "program": "dft", "energy_above_hull_meV_per_atom": 19}, "notes_on_the_results": {"notes": ["By their coarse meshes of k-points, the list's energies can be several meV off.", "Spins are opposed in 2/3 of the Pa–Pa pairs at 7.78 Å and in none at 9.46 Å. The spins form alternating (110) layers, 6.5 Å apart. With its spins parallel, the net moment is 1.00 μB per formula unit, which counts the spin outside the spheres too.", "This is the lowest state found from seven collinear starts. The list's distances and energies, per Pa, are from rougher runs with fewer k-points, on the structure relaxed from parallel spins. With the two compared states relaxed and with the full k-points, this state lies 96 meV per Pa below parallel spins. The list leaves out further states, from 0.0 up."]}}